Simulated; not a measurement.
{"material": "amorphous Al₁O₁.₂₉N₀.₁₄ on monolayer MoS₂", "family": "amorphous insulators on monolayer channels", "design": {"channel": "MoS2", "host": "Al", "guest": null, "share": 0.1, "nitrogen": 0.1}, "what": "one periodic stack of amorphous Al₁O₁.₂₉N₀.₁₄ and monolayer MoS₂, with two interfaces", "formula": "Al57Mo12H8N9O76S24", "method": "A stack is periodic, with one perfect trigonal prismatic sheet of 12 formula units between the two faces of a film of the insulator. The film was melted and quenched alone by the learned potential PET-MAD, with every mass set to 25 u, and four hydrogens on each face, which extra anions balance (two H₂O in an oxide). Restraints kept it within 21 Å, the anions apart, and each hydrogen on an anion near its face. That potential, with D3's dispersion, laid the sheet on the film and set the stack's height. Then r²SCAN+rVV10 relaxed its atoms for up to about eight steps at Γ, and r²SCAN at one other k-point lined up the sheet and the film's middle by the potentials at their atoms. The insulator's edges are medians over 6 cells of the glass alone, which PET-MAD quenched and r²SCAN relaxed. They are from PBE0 with 1/ε∞ of exact exchange, in one snapshot of PET-MAD's zero-point and 300 K vibrations. The sheet is cut from the 2H crystal, as r²SCAN+rVV10 relaxes that. Its edges are the free sheet's in HSE06, each moved as spin–orbit coupling moves r²SCAN's. The code is our DFT code, but for the crystal, the spin–orbit shifts and the glass's ε∞, which are VASP's.", "check_against_measurements": {"summary": "This method failed its check, against 20 barriers for holes by photoemission on MoS₂ and WS₂ of one or more layers. A change of insulator was 1.31 eV off (root mean square), where 0.5 was allowed and predicting no change gives 1.28. The values were 1.0 eV off, and the worst, one each of TiO₂ and ZnO, 2.5 eV. Three changes of channel on silica were 0.95 eV off, against 0.57. Six conduction edges by internal photoemission were from 0.4 eV too low to 1.4 eV too high. These figures are from before hydrogen was tethered to the anions in the melt. The channel's gap, which the barrier for electrons subtracts, is unchecked, as are the density, the permittivity and the bonds.", "properties": {}}, "caveats": ["The barriers rest on the dipoles of the film's faces, which the potential and the assumed amount of hydrogen set, and the standard errors leave that out. The potential feels no long-range field, and nothing keeps a film unpolarised. So a stack's barriers are for the film's middle, between faces whose own can differ by 2 eV. An insulator that is grown on a sheet may meet it quite differently, and its screening of the sheet's gap isn't included.", "A stack has a gap if r²SCAN gives it over 0.3 eV at its one k-point. The others are averaged in, and the mean is unsound if they are the majority.", "By our own rule, a cell is partly crystallised if its cations' strongest Bragg peak is over half a perfect crystal's. Glassy ones have 0.15 to 0.4 of it, and some lie between.", "The hybrid's gaps of these glasses can miss those of real films by about 2 eV either way. Silica's is 9.9 eV against a measured 8.9 (Afanas'ev and Stesmans, 2000).", "The quick quench leaves defects in some films, such as molecules of water, or silicon with under four anions."], "against_photoemission": "This very pair wasn't compared. In the check's Al₂O₃ on monolayer MoS₂, the insulator's conduction edge over the channel's valence edge is 0.31 eV above one group's measured value, and the barrier for holes is 0.61 eV below one group's measured value. In the check's Al₂O₃ on multilayer MoS₂, the barrier for holes is within 0.1 eV of the median of 2 series of measurements (whose values span 0.0 eV). Nitrogen moves the valence edge, and this design may miss by another amount.", "this_stack": {"electron_barrier_ev": 2.206, "hole_barrier_ev": 2.186, "r2scan_gap_at_one_k_point_ev": 2.055}, "mean_of_all_stacks": {"electron_barrier_ev": 2.194, "hole_barrier_ev": 2.197, "percent_with_a_gap": 100.0}, "partly_crystallised": false, "strongest_bragg_peak_of_the_cations": 0.169, "closest_pair_across_without_hydrogen": {"atoms": "S–O", "angstrom": 2.87}, "hydrogens_on_no_anion": 0, "oxygens_with_two_or_more_hydrogens": 0, "quench_ps": 14.7, "structure_from_learned_potential": {"lattice_angstrom": [[11.0, 0.0, 0.0], [-5.5, 9.526, 0.0], [0.0, 0.0, 26.265]], "sites_fractional": [["Mo", 0.1672, 0.6733, 0.0514], ["S", 0.834, 0.3411, 0.9915], ["S", 0.8351, 0.3408, 0.1098], ["Mo", 0.3331, 0.0064, 0.0515], ["S", 0.0007, 0.6736, 0.9927], ["S", 0.0003, 0.6731, 0.1108], ["Mo", 0.1657, 0.1735, 0.0512], ["S", 0.832, 0.8408, 0.9934], ["S", 0.833, 0.8412, 0.1113], ["Mo", 0.3326, 0.5074, 0.0511], ["S", 0.9994, 0.1722, 0.992], ["S", 0.0004, 0.1749, 0.1103], ["Mo", 0.4996, 0.8408, 0.0516], ["S", 0.1674, 0.5079, 0.9918], ["S", 0.1662, 0.5066, 0.1101], ["Mo", 0.5003, 0.3415, 0.0506], ["S", 0.167, 0.0071, 0.9928], ["S", 0.1676, 0.0082, 0.1108], ["Mo", 0.6664, 0.6741, 0.0519], ["S", 0.3324, 0.3405, 0.9919], ["S", 0.3328, 0.3409, 0.1094], ["Mo", 0.8334, 0.0077, 0.0518], ["S", 0.5004, 0.6744, 0.9925], ["S", 0.4989, 0.6738, 0.1107], ["Mo", 0.668, 0.1744, 0.0509], ["S", 0.3332, 0.8401, 0.9922], ["S", 0.3328, 0.8405, 0.1108], ["Mo", 0.8339, 0.5068, 0.0512], ["S", 0.4998, 0.1735, 0.9918], ["S", 0.5012, 0.1756, 0.1093], ["Mo", 0.9997, 0.8404, 0.052], ["S", 0.6679, 0.5091, 0.992], ["S", 0.6667, 0.5065, 0.1105], ["Mo", 0.0009, 0.3403, 0.0505], ["S", 0.6671, 0.0067, 0.9923], ["S", 0.6665, 0.0086, 0.1107], ["Al", 0.3108, 0.4437, 0.6823], ["O", 0.8866, 0.1291, 0.6388], ["Al", 0.9882, 0.9447, 0.624], ["Al", 0.4538, 0.607, 0.5111], ["Al", 0.5268, 0.1983, 0.2285], ["Al", 0.1601, 0.0701, 0.4218], ["O", 0.3012, 0.5656, 0.7253], ["O", 0.4326, 0.0277, 0.2089], ["Al", 0.0951, 0.7064, 0.4884], ["O", 0.5456, 0.7607, 0.5569], ["Al", 0.0808, 0.841, 0.7001], ["Al", 0.3758, 0.2848, 0.2837], ["O", 0.5353, 0.5174, 0.544], ["Al", 0.2401, 0.0424, 0.7908], ["N", 0.0993, 0.6819, 0.718], ["O", 0.2426, 0.9224, 0.2919], ["Al", 0.9714, 0.527, 0.6775], ["O", 0.9562, 0.1188, 0.7507], ["O", 0.1829, 0.2236, 0.3908], ["O", 0.8137, 0.8045, 0.6012], ["O", 0.4323, 0.5605, 0.635], ["Al", 0.1129, 0.9634, 0.3113], ["O", 0.409, 0.8493, 0.735], ["O", 0.4329, 0.2966, 0.2188], ["Al", 0.3947, 0.8662, 0.8014], ["N", 0.7342, 0.7351, 0.4896], ["Al", 0.37, 0.9794, 0.4515], ["O", 0.1057, 0.8427, 0.8039], ["O", 0.1316, 0.3365, 0.6683], ["O", 0.0646, 0.5574, 0.6187], ["O", 0.9577, 0.0193, 0.3224], ["O", 0.492, 0.2196, 0.2963], ["Al", 0.9638, 0.1136, 0.51], ["Al", 0.6843, 0.1138, 0.5268], ["O", 0.2451, 0.6852, 0.8104], ["N", 0.3998, 0.3343, 0.6856], ["Al", 0.8655, 0.6712, 0.6151], ["Al", 0.9637, 0.2257, 0.6967], ["Al", 0.454, 0.4154, 0.6025], ["O", 0.5823, 0.0437, 0.5827], ["O", 0.9763, 0.6994, 0.4331], ["Al", 0.2219, 0.367, 0.5288], ["O", 0.3908, 0.7763, 0.3604], ["O", 0.9615, 0.8261, 0.9002], ["O", 0.9274, 0.1787, 0.853], ["O", 0.2845, 0.5505, 0.5381], ["Al", 0.9889, 0.8799, 0.8389], ["Al", 0.1241, 0.9971, 0.5216], ["O", 0.5957, 0.8834, 0.6568], ["O", 0.8989, 0.4786, 0.3734], ["O", 0.582, 0.9883, 0.8007], ["O", 0.417, 0.4425, 0.3106], ["Al", 0.7333, 0.3961, 0.6024], ["Al", 0.3321, 0.69, 0.4196], ["Al", 0.054, 0.1988, 0.8101], ["N", 0.0558, 0.8146, 0.6286], ["O", 0.6493, 0.2297, 0.3872], ["O", 0.6712, 0.2277, 0.645], ["O", 0.2248, 0.008, 0.7239], ["O", 0.3444, 0.0593, 0.6308], ["Al", 0.0844, 0.1979, 0.3306], ["Al", 0.9136, 0.8087, 0.4602], ["N", 0.6369, 0.7542, 0.3421], ["O", 0.0907, 0.2672, 0.4791], ["O", 0.6652, 0.9564, 0.4059], ["Al", 0.8396, 0.3858, 0.4961], ["N", 0.623, 0.2827, 0.7574], ["O", 0.8053, 0.221, 0.4689], ["Al", 0.2804, 0.1377, 0.6732], ["O", 0.1014, 0.0632, 0.8209], ["O", 0.0137, 0.5167, 0.5003], ["O", 0.6283, 0.5191, 0.78], ["O", 0.8014, 0.556, 0.5601], ["Al", 0.6717, 0.1113, 0.4269], ["O", 0.7116, 0.0985, 0.7108], ["O", 0.1995, 0.1584, 0.2935], ["O", 0.0619, 0.3333, 0.5657], ["O", 0.0164, 0.009, 0.4662], ["Al", 0.2751, 0.7051, 0.7035], ["Al", 0.7286, 0.2698, 0.7081], ["O", 0.0498, 0.3345, 0.3325], ["Al", 0.4737, 0.738, 0.6191], ["O", 0.9093, 0.5452, 0.8066], ["O", 0.7645, 0.2963, 0.5529], ["Al", 0.5666, 0.1417, 0.8075], ["N", 0.0386, 0.062, 0.5634], ["O", 0.349, 0.4286, 0.474], ["Al", 0.1732, 0.7509, 0.6083], ["Al", 0.5715, 0.8782, 0.3446], ["Al", 0.5671, 0.5674, 0.3375], ["O", 0.361, 0.2433, 0.7886], ["O", 0.7798, 0.0142, 0.5259], ["Al", 0.594, 0.9232, 0.7281], ["O", 0.3204, 0.7485, 0.6386], ["N", 0.8075, 0.5159, 0.6578], ["Al", 0.667, 0.7941, 0.4268], ["N", 0.9373, 0.7674, 0.3149], ["Al", 0.0913, 0.2214, 0.6105], ["O", 0.9159, 0.3592, 0.7081], ["O", 0.3791, 0.0195, 0.817], ["Al", 0.2106, 0.3653, 0.4307], ["O", 0.1929, 0.7248, 0.5455], ["O", 0.197, 0.5114, 0.4086], ["Al", 0.0638, 0.483, 0.3605], ["Al", 0.5026, 0.3546, 0.7442], ["O", 0.2785, 0.3075, 0.5818], ["O", 0.1303, 0.6712, 0.3492], ["O", 0.4828, 0.7012, 0.4497], ["Al", 0.7285, 0.8327, 0.5474], ["Al", 0.6419, 0.6914, 0.7903], ["Al", 0.9744, 0.672, 0.3669], ["Al", 0.2768, 0.8493, 0.3444], ["Al", 0.526, 0.1217, 0.3394], ["O", 0.7264, 0.441, 0.4667], ["O", 0.2639, 0.79, 0.4505], ["Al", 0.7331, 0.4392, 0.8009], ["O", 0.5418, 0.0528, 0.4777], ["Al", 0.8627, 0.9257, 0.748], ["O", 0.8302, 0.8179, 0.8057], ["O", 0.2673, 0.0556, 0.474], ["Al", 0.5092, 0.1465, 0.6081], ["Al", 0.7005, 0.0653, 0.6394], ["Al", 0.8338, 0.8469, 0.3395], ["O", 0.7013, 0.305, 0.2154], ["O", 0.5464, 0.319, 0.5914], ["O", 0.9344, 0.8675, 0.7023], ["O", 0.8389, 0.8372, 0.4051], ["O", 0.4767, 0.6461, 0.8127], ["O", 0.6592, 0.294, 0.8507], ["O", 0.1132, 0.1028, 0.655], ["Al", 0.1154, 0.5223, 0.5576], ["Al", 0.6906, 0.5536, 0.5109], ["Al", 0.0764, 0.6722, 0.7893], ["O", 0.2005, 0.3693, 0.8031], ["O", 0.1345, 0.9453, 0.3779], ["O", 0.5858, 0.0194, 0.3123], ["O", 0.6632, 0.5113, 0.3706], ["Al", 0.3022, 0.5523, 0.7945], ["O", 0.3959, 0.0081, 0.3846], ["O", 0.6759, 0.8265, 0.7436], ["O", 0.031, 0.8168, 0.5136], ["Al", 0.7263, 0.4139, 0.3983], ["H", 0.3957, 0.3112, 0.1875], ["H", 0.3575, 0.9687, 0.2324], ["H", 0.9112, 0.7122, 0.2818], ["H", 0.7598, 0.2634, 0.2143], ["H", 0.3104, 0.293, 0.7986], ["H", 0.0377, 0.8579, 0.9238], ["H", 0.6914, 0.2984, 0.8852], ["H", 0.9478, 0.2004, 0.8884]]}, "structure_after_r2scan": {"lattice_angstrom": [[11.0, 0.0, 0.0], [-5.5, 9.526, 0.0], [0.0, 0.0, 26.265]], "sites_fractional": [["Mo", 0.1683, 0.6758, 0.0501], ["S", 0.834, 0.3427, 0.9898], ["S", 0.8356, 0.3423, 0.1086], ["Mo", 0.3338, 0.0089, 0.0497], ["S", 0.0016, 0.6754, 0.9918], ["S", 0.0006, 0.6752, 0.1096], ["Mo", 0.1672, 0.175, 0.0494], ["S", 0.8333, 0.8431, 0.9913], ["S", 0.8335, 0.8425, 0.1099], ["Mo", 0.3342, 0.5099, 0.0494], ["S", 0.9999, 0.1744, 0.9901], ["S", 0.0015, 0.1766, 0.109], ["Mo", 0.5005, 0.8429, 0.05], ["S", 0.1682, 0.5102, 0.9899], ["S", 0.1676, 0.5085, 0.1092], ["Mo", 0.5015, 0.3431, 0.0489], ["S", 0.1666, 0.0079, 0.9904], ["S", 0.1681, 0.0097, 0.1095], ["Mo", 0.6673, 0.676, 0.0501], ["S", 0.3338, 0.3426, 0.9898], ["S", 0.3341, 0.3425, 0.1081], ["Mo", 0.8333, 0.0091, 0.0503], ["S", 0.5015, 0.6769, 0.9903], ["S", 0.5001, 0.6758, 0.1094], ["Mo", 0.6678, 0.176, 0.0495], ["S", 0.334, 0.8423, 0.9903], ["S", 0.334, 0.843, 0.1095], ["Mo", 0.8337, 0.5085, 0.0499], ["S", 0.5007, 0.1754, 0.9898], ["S", 0.5012, 0.1769, 0.1082], ["Mo", 0.0004, 0.8428, 0.0503], ["S", 0.6686, 0.5106, 0.99], ["S", 0.667, 0.5083, 0.1093], ["Mo", 0.0015, 0.3428, 0.0491], ["S", 0.6673, 0.0087, 0.9904], ["S", 0.6667, 0.01, 0.1096], ["Al", 0.3096, 0.4414, 0.6835], ["O", 0.8864, 0.1326, 0.6382], ["Al", 0.9986, 0.9465, 0.6176], ["Al", 0.4527, 0.6064, 0.5119], ["Al", 0.5222, 0.1961, 0.2278], ["Al", 0.1611, 0.0698, 0.4193], ["O", 0.3006, 0.5634, 0.7268], ["O", 0.4252, 0.0262, 0.2078], ["Al", 0.097, 0.7083, 0.4886], ["O", 0.5457, 0.7603, 0.5581], ["Al", 0.0798, 0.8396, 0.7018], ["Al", 0.3761, 0.2854, 0.2838], ["O", 0.5353, 0.5182, 0.5445], ["Al", 0.2376, 0.0389, 0.7925], ["N", 0.1004, 0.6807, 0.7188], ["O", 0.2449, 0.9229, 0.2913], ["Al", 0.9714, 0.5259, 0.6783], ["O", 0.9551, 0.1157, 0.7513], ["O", 0.1872, 0.2259, 0.3901], ["O", 0.8181, 0.8094, 0.6021], ["O", 0.4333, 0.5604, 0.6364], ["Al", 0.1134, 0.9622, 0.3104], ["O", 0.4098, 0.8484, 0.7361], ["O", 0.4302, 0.2958, 0.2184], ["Al", 0.3951, 0.8643, 0.8027], ["N", 0.7371, 0.739, 0.4911], ["Al", 0.372, 0.9818, 0.4508], ["O", 0.1048, 0.8402, 0.8056], ["O", 0.13, 0.3332, 0.6695], ["O", 0.0644, 0.5555, 0.6193], ["O", 0.96, 0.0205, 0.3246], ["O", 0.4924, 0.2197, 0.2956], ["Al", 0.963, 0.1163, 0.5085], ["Al", 0.6836, 0.1146, 0.5274], ["O", 0.2444, 0.6839, 0.8116], ["N", 0.3961, 0.3315, 0.6878], ["Al", 0.8627, 0.6709, 0.6186], ["Al", 0.9603, 0.2229, 0.6977], ["Al", 0.4535, 0.4164, 0.6028], ["O", 0.5811, 0.044, 0.5831], ["O", 0.9789, 0.7009, 0.4334], ["Al", 0.2205, 0.3663, 0.5288], ["O", 0.3944, 0.7806, 0.3609], ["O", 0.9632, 0.8138, 0.9009], ["O", 0.9252, 0.18, 0.8525], ["O", 0.2837, 0.5501, 0.5387], ["Al", 0.9859, 0.875, 0.8402], ["Al", 0.1261, 0.0024, 0.5178], ["O", 0.5955, 0.8841, 0.6578], ["O", 0.901, 0.4817, 0.3738], ["O", 0.5826, 0.9883, 0.8015], ["O", 0.417, 0.4429, 0.3105], ["Al", 0.7327, 0.3965, 0.6033], ["Al", 0.3349, 0.6927, 0.4196], ["Al", 0.0527, 0.1966, 0.8106], ["N", 0.0548, 0.8129, 0.6299], ["O", 0.6525, 0.233, 0.3875], ["O", 0.6696, 0.2266, 0.646], ["O", 0.224, 0.008, 0.7253], ["O", 0.3433, 0.06, 0.632], ["Al", 0.0863, 0.1994, 0.3303], ["Al", 0.9144, 0.8087, 0.4596], ["N", 0.6383, 0.7568, 0.3358], ["O", 0.0909, 0.2692, 0.4779], ["O", 0.6671, 0.9564, 0.4063], ["Al", 0.8399, 0.3868, 0.4963], ["N", 0.6217, 0.2817, 0.7585], ["O", 0.8065, 0.222, 0.4693], ["Al", 0.277, 0.1362, 0.6745], ["O", 0.0974, 0.0593, 0.8224], ["O", 0.0137, 0.5182, 0.5006], ["O", 0.6262, 0.5182, 0.7819], ["O", 0.8003, 0.5588, 0.5623], ["Al", 0.6736, 0.1125, 0.4268], ["O", 0.7141, 0.0996, 0.7116], ["O", 0.1997, 0.1578, 0.2928], ["O", 0.0603, 0.3325, 0.5653], ["O", 0.0163, 0.0097, 0.4634], ["Al", 0.276, 0.7036, 0.7049], ["Al", 0.729, 0.271, 0.709], ["O", 0.0532, 0.3373, 0.3327], ["Al", 0.4739, 0.738, 0.6203], ["O", 0.908, 0.5438, 0.808], ["O", 0.7624, 0.2975, 0.553], ["Al", 0.5651, 0.1406, 0.8088], ["N", 0.0427, 0.0664, 0.5607], ["O", 0.3496, 0.4294, 0.4745], ["Al", 0.1727, 0.7491, 0.6093], ["Al", 0.575, 0.8799, 0.3436], ["Al", 0.5683, 0.5702, 0.3362], ["O", 0.3604, 0.24, 0.7915], ["O", 0.7798, 0.0152, 0.5262], ["Al", 0.5954, 0.9246, 0.7298], ["O", 0.32, 0.7466, 0.6398], ["N", 0.8063, 0.5131, 0.6595], ["Al", 0.6694, 0.7975, 0.4304], ["N", 0.939, 0.7684, 0.3139], ["Al", 0.0885, 0.2215, 0.611], ["O", 0.9162, 0.359, 0.7091], ["O", 0.3782, 0.0168, 0.818], ["Al", 0.2135, 0.367, 0.4301], ["O", 0.1922, 0.7247, 0.5463], ["O", 0.2004, 0.5143, 0.4087], ["Al", 0.0661, 0.4858, 0.3608], ["Al", 0.4992, 0.3524, 0.7461], ["O", 0.2776, 0.3101, 0.5829], ["O", 0.1333, 0.6732, 0.3494], ["O", 0.4844, 0.7024, 0.4506], ["Al", 0.7289, 0.8349, 0.5488], ["Al", 0.6398, 0.6909, 0.7923], ["Al", 0.9784, 0.6763, 0.3669], ["Al", 0.279, 0.852, 0.3445], ["Al", 0.5306, 0.1256, 0.3392], ["O", 0.728, 0.4445, 0.4672], ["O", 0.2662, 0.7926, 0.4506], ["Al", 0.7313, 0.4383, 0.8022], ["O", 0.543, 0.0542, 0.4774], ["Al", 0.8609, 0.922, 0.7509], ["O", 0.8235, 0.8184, 0.8105], ["O", 0.2697, 0.0596, 0.4718], ["Al", 0.5083, 0.147, 0.6094], ["Al", 0.6999, 0.0656, 0.6401], ["Al", 0.8328, 0.8463, 0.3386], ["O", 0.6954, 0.302, 0.2125], ["O", 0.5456, 0.32, 0.593], ["O", 0.9312, 0.8527, 0.7107], ["O", 0.8321, 0.8279, 0.4044], ["O", 0.4747, 0.6465, 0.8148], ["O", 0.658, 0.2928, 0.852], ["O", 0.1086, 0.0967, 0.6542], ["Al", 0.1148, 0.5222, 0.5579], ["Al", 0.692, 0.5561, 0.5122], ["Al", 0.0753, 0.6702, 0.7901], ["O", 0.1991, 0.3671, 0.8047], ["O", 0.1367, 0.942, 0.377], ["O", 0.5906, 0.0236, 0.3125], ["O", 0.6609, 0.5111, 0.3702], ["Al", 0.3006, 0.55, 0.7961], ["O", 0.3993, 0.0121, 0.3842], ["O", 0.6742, 0.8246, 0.7448], ["O", 0.0353, 0.8219, 0.5129], ["Al", 0.728, 0.4178, 0.3984], ["H", 0.3907, 0.3096, 0.1877], ["H", 0.3524, 0.967, 0.2322], ["H", 0.9093, 0.7102, 0.2815], ["H", 0.7589, 0.2663, 0.2136], ["H", 0.311, 0.2899, 0.8025], ["H", 0.0172, 0.772, 0.9119], ["H", 0.6909, 0.2971, 0.8863], ["H", 0.9489, 0.2179, 0.8862]]}, "definitions": "The barrier for holes is the channel's valence edge less the insulator's, and that for electrons is the insulator's conduction edge less the channel's. By our own rule, the glass's valence edge passes over one filled level for every 20 anions, which in oxides usually puts it 0.2 to 0.7 eV under the highest, and with nitrogen can put it further. Its conduction edge passes over up to as many empty levels that are spread over fewer than ten atoms.", "run_times": ["r²SCAN and HSE06 on the channel in our DFT code, 2 runs (3 to 12 atoms): 8 to 30 s each on 16 vCPUs (AMD EPYC, Intel Xeon).", "melt, quench and vibrations of the glass with PET-MAD, 6 runs (124 atoms): 1,336 to 3,092 s each on 4 vCPUs (AMD EPYC, Intel Xeon).", "r²SCAN relaxation of the glass in our DFT code, 6 runs (124 atoms): 96 to 401 s each on 16 vCPUs (AMD EPYC, Intel Xeon).", "levels of the glass in our DFT code, once with HSE06 and twice with dielectric-dependent PBE0, 6 runs (124 atoms): 102 to 258 s each on 16 vCPUs (AMD EPYC, Intel Xeon).", "melt and quench of the film with PET-MAD, 16 runs (150 atoms): 2,369 to 3,642 s each on 4 vCPUs (AMD EPYC).", "relaxation of the sheet on the film with PET-MAD and D3, 16 runs (186 atoms): 298 to 950 s each on 4 vCPUs (AMD EPYC, Intel Xeon).", "r²SCAN+rVV10 relaxation of the stack in our DFT code, 16 runs (186 atoms): 62 to 289 s each on 16 vCPUs (AMD EPYC, Intel Xeon)."]}